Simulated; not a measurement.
{"formula": "Fe4Ti2O9", "space_group": "Cc", "property": "refractive index and optical absorption", "method": {"name": "r²SCAN+U by independent particles, moved to HSE06's gap, without excitons, local fields, phonons or spin–orbit coupling", "program": "dft", "known_error": "We have no test on magnets, and in our tests on 54 other crystals with direct gaps over 1.2 eV, it missed the refractive index measured below the gap by 3% on average."}, "notes": ["Those differ slightly, which adds to the error of any difference between the runs, and can by itself fail a check.", "In a magnet one shift for all transitions is crude, and those within an ion's own shell, which colour many such crystals, are missing.", "The onsets share the error of HSE06's gap. In our tests on 44 magnetic insulators of 3d metals, HSE06 missed the measured gap, mostly an edge of absorption, by 0.7 eV on average, and was usually too wide.", "The remaining notes are on the crystal's structure and ground state.", "In our tests on oxides, the gap in r²SCAN with a U missed measured ones by 0.5 eV on average, and was about as often too wide as too narrow.", "r²SCAN+U can choose the wrong magnetic order, or give one to a crystal that really has none."], "caution": "Some of these results are doubtful; see the notes after them.", "structure": {"cell": {"a": 9.684, "b": 5.086, "c": 12.725, "beta": 93.93}, "sites": [["Fe", "4a", 0, 0.0061, 0], ["Fe", "4a", 0.0555, 0.0017, 0.2379], ["Fe", "4a", 0.1686, 0.4892, 0.832], ["Fe", "4a", 0.3406, -0.0125, 0.6649], ["Ti", "4a", 0.2189, 0.4895, 0.5707], ["Ti", "4a", 0.3863, 0.0024, 0.3955], ["O", "4a", 0.019, 0.1885, 0.8665], ["O", "4a", 0.0783, 0.3472, 0.4776], ["O", "4a", 0.1388, 0.1827, 0.0962], ["O", "4a", 0.191, 0.2959, 0.6889], ["O", "4a", 0.245, 0.1325, 0.3085], ["O", "4a", 0.3121, 0.3283, 0.9356], ["O", "4a", 0.3573, 0.1987, 0.5215], ["O", "4a", 0.409, 0.3731, 0.1356], ["O", "4a", 0.481, 0.1579, 0.7739]], "relaxed_in": "r²SCAN+U (U = 2.5 eV on Fe and 1.4 eV on Ti)", "starting_structure": "a calculated one from the Materials Project"}, "values": {"refractive_index_at_long_wavelengths": 2.44, "electronic_permittivity": 5.94, "refractive_index_at_589_nm": 2.41, "refractive_index_at_589_nm_by_polarisation": {"along b": 2.25, "nearly perpendicular to the bc plane": 2.38, "at 5° from c": 2.59}, "birefringence_at_long_wavelengths": 0.157, "birefringence_at_589_nm": 0.339, "abbe_number": null, "onset_of_direct_absorption_at_1_per_μm_eV": 1.64, "onset_above_band_gap_eV": 0.1, "onset_of_direct_absorption_at_10_per_μm_eV": 1.79, "direct_absorption_at_589_nm_per_μm": 2.6, "efficiency_of_an_ideal_solar_cell_0.5_μm_thick_by_direct_absorption_percent": 27.7}, "ground_state": {"method": "r²SCAN+U", "program": "dft", "energy_above_hull_meV_per_atom": 27, "magnetic_order": "antiferromagnetic"}, "notes_on_the_results": {"notes": ["Every transition is moved up by 0.48 eV, which makes the least direct gap 1.56 eV, as in HSE06. The band gap in HSE06 is 1.54 eV, and without phonons nothing is absorbed between the two.", "The transition across r²SCAN+U's least direct gap, at Γ, is forbidden or nearly so: its Kane energy 2|p|²/m is under 0.01 eV. No transition at that point up to 3.0 eV higher has a mean Kane energy of 1 eV.", "The polarisations' onsets lie close together: their spread, from where one reaches 1 per μm to where all do, is 0.07 eV.", "Up to 9 eV, the mean ε₂, smoothed by 0.1 eV, has peaks of 2.4 at 1.8 eV, 3.0 at 3.2 eV, 5.4 at 5.3 eV and 5.2 at 8.1 eV.", "Light of 589 nm lies above the direct gap, so the index there is the real part of a complex one, which we haven't tested and which can change fast with the wavelength. The mean index rises by 0.4300 from 656 to 486 nm, for an Abbe number of 3.3, which doesn't count, since the crystal absorbs at or near those wavelengths.", "Sunlight (AM1.5G) offers 27.6 mA/cm² above the band gap of 1.54 eV, of which a film 500 nm thick on a mirror, with no reflection at its front, absorbs 24.3. With only the radiative loss of a perfect absorber with that gap, a film's efficiency would be 27.7%."]}, "run_times": {"this_property": ["HSE06 single point with band energies (30 atoms, 30 k-points, bands at 6 k-points, spin-polarised): 3.3 min on 16 vCPUs (AMD EPYC).", "PBEsol+U single point, 2 runs (30 atoms, 9 k-points, spin-polarised): 43 s to 2.0 min each on 4 vCPUs.", "PBEsol+U search for the lowest filling of the orbitals (30 atoms, 9 k-points, spin-polarised, light settings): 1.7 min on 4 vCPUs (AMD EPYC).", "HSE06 single point with band energies (30 atoms, 30 k-points, bands at 9 k-points, spin-polarised): 15 min on 16 vCPUs (AMD EPYC 9R45).", "r²SCAN+U single point with independent-particle optics (30 atoms, 144 k-points, 135 empty bands, k·p interpolation between the k-points, spin-polarised): 32 min on 16 vCPUs (AMD EPYC).", "r²SCAN+U single point with independent-particle optics (30 atoms, 144 k-points, 1 k-point for the optics, 97 empty bands, spin-polarised): 38 s on one H100 GPU.", "Together these used 14 vCPU-hours and 38 s of an H100."]}}